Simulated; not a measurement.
{"formula": "BaSrRu2O8", "space_group": "R-3", "property": "orbital make-up of the electronic states", "method": {"name": "r²SCAN, with Löwdin's projections of the states", "program": "our DFT code", "known_error": "In our tests on 61 crystals, our DFT code and VASP agreed within 0.05 eV on a centre and 1 point on a share nine times in ten, but another choice of orbitals often changes a share by 10 to 60% of itself, and typically moves a centre by 0.1 eV, or by 0.3 for an early metal's d and 0.7 for a metal's p."}, "notes": ["Our DFT code projects the states on free atoms' orbitals, made orthogonal by Löwdin's method, and our own script averages over energy, so counts and shares are approximate.", "A shell's centre is the mean energy of the middle 80% of its filled states, over all its element's atoms, and its marks are the means around their 10% and 90% points. Its count includes its share of the bonds, so a formally empty shell has one too.", "What a shell has below the lowest energy that is counted, as in the 2s bands of N, O and F, is left out, so its count can be short.", "Energies are from the valence-band top, and states are counted down to −12 eV, or −17 for Ba 5p. A shell may have gaps between its marks, so its centre is a mean and needn't be a level. Weight in a distant band can pull a mark far out, and the centre too.", "The shares of the highest filled and the lowest empty state are means over any states that are degenerate with them. Those within 0.3 eV can differ, since a flatter band nearby can outweigh that state.", "The rest of the states lies in shells that aren't named, such as most elements' outer s, or in no orbital, as between the atoms. Most metals' empty p shells aren't projected on, so their neighbours' counts and shares take in part of that weight.", "The empty d shells of Ba and Sr are projected on for the shares, and not for the counts.", "The d shells of Ba and Sr are wide enough to take in part of the neighbours' states, so their weight in the filled states can be too high.", "These states are calculated without spin–orbit coupling, which would split Ba 5p.", "The remaining notes are on the crystal's structure and ground state.", "r²SCAN can choose the wrong magnetic order, or give one to a crystal that really has none."], "caution": "The crystal's structure or ground state is in some doubt; see the notes after the results.", "values": {"filled_shells": {"Ba 5p": {"electrons_per_atom": 5.9, "centre_eV": -12.14, "lower_mark_eV": -12.2, "upper_mark_eV": -11.7}, "Ru 4d": {"electrons_per_atom": 5.4, "centre_eV": -5.73, "lower_mark_eV": -6.7, "upper_mark_eV": -1.0}, "O 2p": {"electrons_per_atom": 4.8, "centre_eV": -3.8, "lower_mark_eV": -6.4, "upper_mark_eV": -1.7}}, "shares_within_0.3_eV_of_the_valence_band_top_percent": {"O 2p": 56, "Ru 4d": 39, "Ba 5d": 1, "Sr 4d": 1, "the rest": 3}, "shares_within_0.3_eV_of_the_conduction_band_bottom_percent": {"Ru 4d": 49, "O 2p": 45, "Ba 5d": 2, "Sr 4d": 1, "the rest": 3}, "shares_of_the_highest_filled_state_percent": {"O 2p": 59, "Ru 4d": 38, "the rest": 3}, "shares_of_the_lowest_empty_state_percent": {"Ru 4d": 50, "O 2p": 42, "Sr 4d": 4, "Ba 5d": 2, "the rest": 2}}, "structure": {"cell": {"a": 5.5, "c": 22.365}, "sites": [["Ba", "3a", 0, 0, 0], ["Sr", "3b", 0, 0, 0.5], ["Ru", "6c", 0, 0, 0.2523], ["O", "6c", 0, 0, 0.3314], ["O", "18f", 0.0036, 0.3801, 0.4354]], "relaxed_in": "r²SCAN", "starting_structure": "a calculated one from the Alexandria database"}, "ground_state": {"method": "r²SCAN", "program": "our DFT code", "energy_above_hull_meV_per_atom": 78, "magnetic_order": "antiferromagnetic"}, "notes_on_the_results": {"notes": ["The highest energy at which Ba 5p holds most of the states is −11.97 eV, and the next band begins 5.00 eV above that.", "The remaining notes are on the crystal's structure and ground state.", "Without a U, the gap in r²SCAN of a compound with moments on an open d shell can be several times too narrow.", "The ground state leaves out spin–orbit coupling, which is strong on Ru, and can change or remove the moments, and with them the order and any gap."]}, "run_times": {"this_property": ["Our DFT code, r²SCAN single point with density of states, 2 runs (24 atoms, 6×6×6 k-mesh, 12×12×12 k-mesh for the density of states, spin-polarised): 3.0 to 3.4 min each on 16 vCPUs (AMD EPYC).", "Of these, the runs added for the analysis of the shells (methods run: r²SCAN) used 55 vCPU-minutes.", "Of these, the runs added for the analysis of the band edges (methods run: r²SCAN) used 48 vCPU-minutes.", "A calculation may also rest on runs that weren't added for it."]}}